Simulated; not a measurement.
{"formula": "KBaHg4", "space_group": "Imm2", "property": "plasma frequency and Fermi velocity", "method": {"name": "r²SCAN", "program": "The DFT code and BoltzTraP2 26.3.1", "known_error": "In our tests on 28 metals, its plasma frequencies missed the measured ones by 13% in the median and were mostly too high, most of all in the magnets Fe and FeSn, at 1.7 and 2.6 times the measured."}, "notes": ["BoltzTraP2 interpolated the bands from 463 irreducible k-points. The sums over the Fermi surface are at 300 K, without spin–orbit coupling. The plasma frequency is Drude's, unscreened. All electrons are taken to have one mean free path λ, which isn't calculated. Correlations that make electrons heavier are left out."], "structure": {"cell": {"a": 5.352, "b": 7.99, "c": 8.758}, "sites": [["K", "2a", 0, 0, 0], ["Ba", "2b", 0, 0.5, 0.088], ["Hg", "4d", 0, 0.1911, 0.3784], ["Hg", "4d", 0, 0.2996, 0.7098]], "relaxed_in": "r²SCAN", "starting_structure": "a calculated one from the Open Quantum Materials Database"}, "values": {"plasma_frequency_eV": 3.16, "rms_fermi_velocity_1e5_m_per_s": 4.32, "resistivity_times_mean_free_path_1e-16_ohm_m2": 23.7, "lowest_plasma_frequency_eV": 2.99, "highest_plasma_frequency_eV": 3.29, "resistivity_times_mean_free_path_along_best_axis_1e-16_ohm_m2": 23.3, "resistivity_times_mean_free_path_along_worst_axis_1e-16_ohm_m2": 24.3}, "ground_state": {"method": "r²SCAN", "program": "dft", "energy_above_hull_meV_per_atom": 7, "magnetic_order": "none"}, "notes_on_the_results": {"notes": ["The plasma frequency is 3.29 eV along b, 3.19 along a and 2.99 along c, with a root mean square of 3.16. On their own k-mesh, these sums have 0.64 states per eV and atom at the Fermi level.", "The resistivity times λ is 23.3 × 10⁻¹⁶ Ω m² along b, 23.6 along a and 24.3 along c, with a harmonic mean of 23.7."]}, "run_times": {"this_property": ["r²SCAN single point with band energies (6 atoms, 256 k-points, bands at 72 k-points): 42 s on 4 vCPUs (Intel Xeon).", "r²SCAN single point with band energies, 4 runs (6 atoms, 256 k-points): from 17 s (bands at 320 k-points) to 28 s (bands at 463 k-points) on 16 vCPUs (Intel Xeon), summing to 90 s.", "BoltzTraP2, band interpolation and Boltzmann transport, 3 runs (6 atoms, 5 bands): from 3 s (72 irreducible k-points) to 4 s (463 irreducible k-points) on 4 vCPUs (AMD EPYC), summing to 11 s.", "Together these used 28 vCPU-minutes."]}}